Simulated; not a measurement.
{"material": "amorphous Hf₆₀Zr₂₈Al₁₂ oxide", "nominal_atomic_percent": {"Al": 4.08, "Hf": 20.41, "O": 65.99, "Zr": 9.52}, "how_its_cells_were_made": "The learned potential PET-MAD-S 1.6 cooled 6 melts of about 99 atoms (starting temperature 4000 to 4500 K) at 89 to 300 K/ps, with its pressure corrected to DFT's, to 45% of their starting temperature, and then to 300 K in a few ps. VASP, in r²SCAN+rVV10 without spin, then relaxed each glass's atoms and volume at 0 K. Springs kept the hot anions from pairing. So fast a quench leaves more disorder than a real glass has, and the composition may really crystallise or unmix.", "cells": 6, "density": {"method": "The volume that VASP's r²SCAN+rVV10 gave after the learned potential's quench.", "known_error": "It was 4% from the measured density (root mean square) in 45 oxide glasses and dense films.", "g_per_cm3": 7.85}, "thermal_conductivity": {"method": "Calculated by the harmonic theory of Allen and Feldman, in r²SCAN+rVV10 without spin, by our plane-wave PAW DFT code. That relaxed each cell's atoms again at its volume, to 0.003 eV/Å, and found its force constants by perturbation theory, at 500 eV and Γ. They were interpolated to 4×4×4 wavevectors, with the long-ranged forces of the Born charges. A mode's diffusivity sums its couplings to the others by the heat flux, and we gave that sum's delta function a Gaussian's standard deviation of 1.1 to 1.2 meV, which is four spacings of the lower half of the modes. The modes have Bose–Einstein statistics, and the structure is frozen at every temperature. Anharmonicity, the long free paths of sound waves, any electrons' heat and a film's interfaces are left out.", "known_error": "It usually reads low, and it failed its check on films. For about 55 bulk oxide glasses at room temperature, it gave a median 0.8 of the measured value, and 0.65 to 1.1 for eight in ten. About a quarter of those were measured as diffusivities, which we multiplied by our own heat capacities. For 19 oxide and nitride films the median was 0.8 too, but that range was 0.5 to 1.6, and it predicted the changes between one laboratory's films no better than assuming none. In–Zn and In–Ga–Zn oxides read 0.45 to 0.75, and no oxide of Hf or Zr could be checked. Other temperatures are nearly unchecked, and the cold values can be much lower still, as Si₃N₄'s was at 100 K.", "numerical_tests": "In tests on three to fourteen oxide cells each, other k-points, a higher cutoff or HSE06 moved the value at 300 K by under 2%. Twice the atoms moved Al₂O₃'s by 2%, and SiO₂'s by −1 ± 8%. VASP's force constants, with our own sum, agreed within 3% in two cells.", "cautions": ["Some of these results are doubtful; see the notes after them."], "at_300_k_w_per_m_k": 0.9, "its_standard_error_over_the_cells": 0.01, "by_cell_at_300_k_w_per_m_k": {"1": 0.871, "2": 0.893, "3": 0.916, "4": 0.923, "5": 0.852, "6": 0.943}, "thermal_diffusivity_at_300_k_mm2_per_s": 0.349, "by_temperature_w_per_m_k": {"100 K": 0.417, "150 K": 0.594, "200 K": 0.73, "250 K": 0.828, "300 K": 0.9, "400 K": 0.989, "500 K": 1.04, "600 K": 1.07}, "notes_on_the_results": {"cautions": ["In cell 6, some interpolated modes away from Γ are imaginary, and are left out."]}}, "minimum_thermal_conductivity": {"method": "Cahill and Pohl's formula, for comparison, with the speeds of sound from Voigt's averages of VASP's r²SCAN+rVV10 elastic constants. For those a learned potential proposed how the ions follow a strain.", "known_error": "For about 75 oxides and nitrides, the value at 300 K was a median 1.0 times the measured one, and 0.7 to 1.6 for eight in ten. Such cells' Young's moduli average about a fifth under the measured ones, so the speeds are probably a tenth low.", "longitudinal_and_transverse_speeds_km_per_s": [5.07, 2.68], "at_300_k_w_per_m_k": 0.98, "at_high_temperature_w_per_m_k": 1.1}, "thermodynamics": {"method": "Our harmonic sums over the same r²SCAN+rVV10 modes of our DFT code, at constant volume.", "known_error": "They weren't checked against measurements. They leave out anharmonicity, expansion, the glass transition and the configurational entropy.", "heat_capacity_j_per_g_k": {"100 K": 0.131, "150 K": 0.2, "200 K": 0.256, "250 K": 0.298, "300 K": 0.328, "400 K": 0.368, "500 K": 0.39, "600 K": 0.404}, "vibrational_entropy_at_300_k_j_per_k_and_mole_of_atoms": 19.3, "zero_point_energy_mev_per_atom": 69.9}, "vibrations": {"method": "Our sums over the same harmonic r²SCAN+rVV10 modes and Allen–Feldman diffusivities of our DFT code, with the cells pooled. A participation ratio is 1 where all atoms share a mode's energy equally.", "known_error": "They weren't checked against measurements. In four cells of various glasses, VASP's wavenumbers agreed within about 5 cm⁻¹ (root mean square). So small a cell describes the lowest band poorly, and overstates a localised mode's participation ratio.", "columns": ["per cent of the modes", "their mean diffusivity in mm²/s", "per cent of the conductivity at 300 K", "their mean participation ratio at Γ", "per cent of the infrared intensity at Γ, by the Born charges of every cell"], "by_wavenumber_per_cm": {"0 to 50": [1.6, 0.843, 5.2, 0.14, 0.2], "50 to 100": [7.0, 0.48, 12.7, 0.2, 0.8], "100 to 150": [9.1, 0.39, 13.2, 0.25, 1.7], "150 to 200": [8.6, 0.368, 11.4, 0.33, 3.7], "200 to 250": [7.9, 0.32, 8.8, 0.36, 7.0], "250 to 300": [7.8, 0.296, 7.7, 0.39, 12.1], "300 to 350": [7.3, 0.318, 7.3, 0.4, 12.6], "350 to 400": [7.0, 0.335, 6.9, 0.39, 13.3], "400 to 450": [7.1, 0.319, 6.3, 0.36, 10.4], "450 to 500": [7.2, 0.308, 5.6, 0.36, 9.9], "500 to 550": [6.7, 0.296, 4.6, 0.33, 7.9], "550 to 600": [5.6, 0.284, 3.4, 0.31, 6.9], "600 to 650": [4.0, 0.284, 2.2, 0.28, 4.0], "650 to 700": [3.8, 0.295, 1.9, 0.28, 3.1], "700 to 750": [3.5, 0.299, 1.6, 0.25, 1.8], "750 to 800": [3.0, 0.197, 0.8, 0.17, 1.6], "800 to 850": [1.9, 0.129, 0.3, 0.1, 1.6], "850 to 900": [0.6, 0.125, 0.1, 0.07, 0.7], "900 to 950": [0.2, 0.077, 0.0, 0.02, 0.2], "950 to 1000": [0.1, 0.033, 0.0, 0.02, 0.2]}}, "dielectric_response": {"method": "Perturbation theory in r²SCAN+rVV10 by our DFT code, on a shifted 2×2×2 mesh, with the ions' part from the harmonic modes at Γ. One soft mode can dominate that part in a cell, so these are medians over every cell.", "known_error": "These weren't themselves checked against measurements. In 356 oxide cells both constants were a median 2% above those of a method in VASP, whose static constant erred by about 25% against measured oxides. That one was 1.6 to 1.8 times too high for five of nine films with much La or Zr, and only 0.4 to 0.6 of the four highest measured constants, those of Nb₂O₅, SrTa₂O₆, LaLuO₃ and a bismuth borate.", "electronic_dielectric_constant": 4.41, "static_dielectric_constant": 22.0, "mean_born_charges_e": {"Al": 3.09, "Hf": 5.02, "O": -2.48, "Zr": 5.09}}, "notes_on_the_results": {"remarks": ["1 of the 6 melts showed Bragg peaks at first, and ended amorphous only when cooled again, faster."]}, "run_times": ["r²SCAN+rVV10 relaxation, perturbation theory with a field and Allen–Feldman sums in our DFT code, 6 runs (97 to 103 atoms): 485 to 834 s each on 16 vCPUs (AMD EPYC)."]}